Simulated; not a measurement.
{"formula": "Zr3Co2Zn9", "space_group": "Immm", "property": "orbital make-up of the electronic states", "method": {"name": "r²SCAN, with Löwdin's projections of the states", "program": "our DFT code", "known_error": "In our tests on 61 crystals, our DFT code and VASP agreed within 0.05 eV on a centre and 1 point on a share nine times in ten, but another choice of orbitals often changes a share by 10 to 60% of itself, and typically moves a centre by 0.1 eV, or by 0.3 for an early metal's d and 0.7 for a metal's p."}, "notes": ["Our DFT code projects the states on free atoms' orbitals, made orthogonal by Löwdin's method, and our own script averages over energy, so counts and shares are approximate.", "A shell's centre is the mean energy of the middle 80% of its filled states, over all its element's atoms, and its marks are the means around their 10% and 90% points. Its count includes its share of the bonds, so a formally empty shell has one too.", "In our tests against measurement (in arXiv:1505.05245 and arXiv:2007.11150), r²SCAN put the d states of Zn and Cd 1.6 to 3.2 eV too high.", "Energies are from the Fermi level, and states are counted down to −12 eV, or −17 for Zr 4d and Zn 3d. A shell may have gaps between its marks, so its centre is a mean and needn't be a level. Weight in a distant band can pull a mark far out, and the centre too.", "Densities of states are of both spins, and are converged to about 5%, except beside narrow peaks and in dips. Those at the Fermi level are averaged over about 0.1 eV, so beside a steep edge they take in its tail.", "The rest of the states lies in shells that aren't named, such as most elements' outer s, or in no orbital, as between the atoms. Most metals' empty p shells aren't projected on, so their neighbours' counts and shares take in part of that weight.", "The remaining notes are on the crystal's structure and ground state.", "r²SCAN puts the magnetic metals Cr, Fe and Co too low in energy beside many of their compounds, so one that has been made can seem unstable, most of all where that element is among its competing phases.", "r²SCAN can give a metal moments that are too large, or that the real one lacks, and can choose the wrong order."], "caution": "The crystal's structure or ground state is in some doubt; see the notes after the results.", "values": {"filled_shells": {"Zr 4d": {"electrons_per_atom": 3.6, "centre_eV": -1.94, "lower_mark_eV": -5.8, "upper_mark_eV": -0.3}, "Co 3d": {"electrons_per_atom": 8.0, "centre_eV": -2.12, "lower_mark_eV": -3.6, "upper_mark_eV": -0.7}, "Zn 3d": {"electrons_per_atom": 9.9, "centre_eV": -7.43, "lower_mark_eV": -8.0, "upper_mark_eV": -6.8}}, "states_at_the_fermi_level_per_eV_per_atom": 0.49, "mean_states_per_eV_per_atom_in_ranges_from_the_fermi_level": {"−1.5 to 0 eV": 0.69, "−0.3 to 0 eV": 0.53, "0 to 0.3 eV": 0.58, "0 to 1.5 eV": 0.49}, "shares_at_the_fermi_level_percent": {"Zr 4d": 45, "Co 3d": 23, "Zn 3d": 2, "the rest": 30}, "states_at_the_fermi_level_per_eV_per_atom_of_its_element": {"Zr 4d": 1.03, "Co 3d": 0.79, "Zn 3d": 0.015}}, "structure": {"cell": {"a": 4.192, "b": 9.001, "c": 11.342}, "sites": [["Zr", "2a", 0, 0, 0], ["Zr", "4i", 0, 0, 0.3022], ["Co", "4h", 0, 0.1582, 0.5], ["Zn", "2d", 0.5, 0, 0.5], ["Zn", "8l", 0, 0.2771, 0.1313], ["Zn", "8l", 0, 0.3649, 0.3532]], "relaxed_in": "r²SCAN", "starting_structure": "a calculated one from the Alexandria database"}, "ground_state": {"method": "r²SCAN", "program": "our DFT code", "energy_above_hull_meV_per_atom": 50, "magnetic_order": "ferromagnetic", "kind_of_order_is_decided_in_this_method": false}, "notes_on_the_results": {"notes": ["Within 1.5 eV of the Fermi level the density of states, per eV and atom and averaged over about 0.1 eV, is highest (0.83) at −1.40 eV. Within 1.5 eV of the Fermi level it is lowest (0.35) at +0.95 eV.", "The remaining notes are on the crystal's structure and ground state.", "The magnetic order is undecided, since the lowest states are too close to rank with confidence."]}, "run_times": {"this_property": ["Our DFT code, r²SCAN single point with density of states (14 atoms, 9×9×9 k-mesh, 17×17×17 k-mesh for the density of states, spin-polarised): 7.7 min on 16 vCPUs (Intel Xeon)."]}}